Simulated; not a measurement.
{"formula": "Ti8Ta", "space_group": "I4/mmm", "property": "magnetic ground state among collinear orders", "method": {"name": "r²SCAN", "program": "dft", "known_error": "On metals with no moment on V to Ni or in an f shell in our tests, it told rightly whether a magnet has a net moment or is an antiferromagnet in 4 of 7, gave moments to 7 of 18 that have no magnetic order, and made weak magnets' moments several times too large. Its competing phases and elements may have used any of our builds. Put on one zero, their energies agreed within 0.13 meV per atom in nine of ten, but about one magnetic run in fifty ended in another state."}, "notes": ["The values leave out spin–orbit coupling."], "structure": {"cell": {"a": 8.748, "c": 4.103}, "sites": [["Ti", "8h", 0.3327, 0.3327, 0], ["Ti", "8i", 0.3343, 0, 0], ["Ta", "2a", 0, 0, 0]], "relaxed_in": "r²SCAN", "starting_structure": "a calculated one from the Alexandria database"}, "values": {"magnetic_order": "none", "kind_of_order_is_decided_in_this_method": true, "net_moment_μB_per_formula_unit": 0.0}, "ground_state": {"method": "r²SCAN", "program": "dft", "energy_above_hull_meV_per_atom": 101}, "notes_on_the_results": {"notes": ["No lower state came from starting with parallel or opposed spins."]}}